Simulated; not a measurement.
{"formula": "BaCu2GeS4", "space_group": "P3_121", "property": "relaxed structure and ground state", "method": {"name": "LDA", "program": "dft", "in_general": "The crystal is relaxed with density functional theory in a plane-wave PAW code, using LDA, the local density approximation, with spin. DFT starts from a learned potential's guess (PET-MAD or PET-OMat) where that lies near the starting structure, and from the starting structure too where the guess goes far. A few collinear magnetic orders are tried wherever a moment survives, and the relaxation keeps the starting symmetry unless such an order lowers it. All this is at 0 K, for perfectly ordered crystals, without zero-point energy, spin–orbit coupling, a Hubbard U or long-range dispersion forces.", "caveats": ["Its PAW files were made for PBE, and in tests two programs' LDA formation energies typically differed by 0.01 eV per atom, and by 0.02 in oxides."]}, "structure": {"cell": {"a": 6.105, "c": 15.09}, "sites": [["Ba", "3a", 0.436, 0, "1/3"], ["Cu", "6c", 0.0662, 0.4249, 0.4215], ["Ge", "3b", 0.2902, 0, "5/6"], ["S", "6c", 0.0465, 0.5385, 0.0513], ["S", "6c", 0.0999, 0.7653, 0.4981]], "relaxed_in": "LDA", "starting_structure": "a measured one from the Crystallography Open Database", "before_relaxation": {"space_group": "P3_1", "cell": {"a": 6.215, "c": 15.534}, "sites": [["Ba", "3a", 0, 0.4363, 0], ["Cu", "3a", 0.0746, 0.4109, 0.7561], ["Cu", "3a", 0.4083, 0.075, 0.9097], ["Ge", "3a", 0, 0.286, 0.4991], ["S", "3a", 0.0379, 0.5199, 0.3892], ["S", "3a", 0.0931, 0.7626, 0.8316], ["S", "3a", 0.3298, 0.2375, 0.5051], ["S", "3a", 0.5166, 0.037, 0.2816]]}}, "values": {"volume_Å3_per_atom": 20.3, "density_g_per_cm3": 4.76, "formation_energy_eV_per_atom": -0.893, "band_gap_eV": 1.13, "least_direct_gap_eV": 1.13, "magnetic_order": "none"}, "measured": ["Measured at an unlisted temperature, in space group P3_1: a = 6.215 Å and c = 15.534 Å (Zeitschrift für Naturforschung B 34, 386, 1979; COD 7221250). The relaxed volume is 6.3% smaller. The relaxed crystal is more symmetric than the measured one: its cell's shape differs by strains of up to 0.7%, and its atoms are displaced by up to 0.15 Å."], "notes_on_the_results": {"notes": ["Relaxed BaCu₂GeS₄: space group P3_121, 24 atoms in the primitive cell, 20.30 Å³ per atom, 4.76 g/cm³", "The crystal began in space group P3_1 with 24 atoms in the primitive cell, and ended within 0.03 Å of this higher symmetry.", "Neighbours: Ba has 8 S at 3.08 to 3.18 Å. Cu has 4 S (2 at 2.27, 1 at 2.30 and 1 at 2.31 Å) [CuS₄, with angles of 97 to 129°]. Ge has 4 S at 2.23 Å [GeS₄ tetrahedron, angles 104 to 117°]. S1 has 1 Ge at 2.23 Å, 2 Cu at 2.27 and 2.31 Å and 2 Ba at 3.12 and 3.18 Å. S2 has 1 Ge at 2.23 Å, 2 Cu at 2.27 and 2.30 Å and 2 Ba at 3.08 and 3.11 Å. The shortest Ba–Cu distance is 3.36 Å, Cu–Ge 3.60 Å and Ba–Ge 3.90 Å.", "DFT ends in this structure both from the starting structure and from a learned potential's guess.", "Formation energy: −0.893 eV per atom, from bcc Ba (space group Im-3m), fcc Cu (space group Fm-3m), Ge (space group Fd-3m) and orthorhombic S₈ (space group Fddd).", "Magnetism: no moments survive from a start with parallel spins.", "Band gap (LDA): 1.13 eV, direct, at Γ."], "on_the_method": {"caveats": ["It was published in P3₁, but has P3₁21 within 0.1 Å."]}}, "run_times": {"this_calculation": ["The learned potential PET-MAD, first guess at the structure, which DFT may not use (24 atoms): 11 s on 4 vCPUs (Intel Xeon).", "LDA single point, 2 runs (24 atoms, 32 k-points, spin-polarised): 50 to 53 s each on 4 vCPUs (AMD EPYC).", "LDA relaxation, 2 runs (24 atoms): 10 s (32 k-points, 7 steps) and 47 s (72 k-points, 2 steps) on 16 vCPUs (AMD EPYC).", "LDA relaxation (24 atoms, 12 k-points, 5 steps): 17 s on 4 vCPUs (AMD EPYC).", "LDA single point with band energies (24 atoms, 32 k-points, bands at 53 k-points): 13 s on 16 vCPUs (AMD EPYC).", "LDA single point with band energies (24 atoms, 32 k-points, bands at 4 k-points): 23 s on 4 vCPUs (AMD EPYC).", "Together these used 29 vCPU-minutes."]}}